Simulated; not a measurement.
{"formula": "KSb(SO4)2", "space_group": "P2_1/c", "property": "orbital make-up of the electronic states", "method": {"name": "r²SCAN, with Löwdin's projections of the states", "program": "our DFT code", "known_error": "In our tests on 61 crystals, our DFT code and VASP agreed within 0.05 eV on a centre and 1 point on a share nine times in ten, but another choice of orbitals often changes a share by 10 to 60% of itself, and typically moves a centre by 0.1 eV, or by 0.3 for an early metal's d and 0.7 for a metal's p."}, "notes": ["Our DFT code projects the states on free atoms' orbitals, made orthogonal by Löwdin's method, and our own script averages over energy, so counts and shares are approximate.", "A shell's centre is the mean energy of the middle 80% of its filled states, over all its element's atoms, and its marks are the means around their 10% and 90% points. Its count includes its share of the bonds, so a formally empty shell has one too.", "What a shell has below the lowest energy that is counted, as in the 2s bands of N, O and F, is left out, so its count can be short.", "Energies are from the valence-band top, and states are counted down to −12 eV, or −17 for K 3p and Sb 5s. A shell may have gaps between its marks, so its centre is a mean and needn't be a level. Weight in a distant band can pull a mark far out, and the centre too.", "The shares of the highest filled and the lowest empty state are means over any states that are degenerate with them. Those within 0.3 eV can differ, since a flatter band nearby can outweigh that state.", "The rest of the states lies in shells that aren't named, such as most elements' outer s, or in no orbital, as between the atoms. Most metals' empty p shells aren't projected on, so their neighbours' counts and shares take in part of that weight.", "These states are calculated without spin–orbit coupling, which would split Sb 5p.", "The remaining notes are on the crystal's structure and ground state.", "The gap in r²SCAN is typically 20 to 30% too narrow, by our tests."], "structure": {"cell": {"a": 10.673, "b": 7.284, "c": 8.863, "beta": 91.33}, "sites": [["K", "4e", 0.1106, 0.1652, 0.3161], ["Sb", "4e", 0.3718, 0.7153, 0.699], ["S", "4e", 0.1478, 0.6942, 0.4293], ["S", "4e", 0.3808, 0.2042, 0.0779], ["O", "4e", 0.0389, 0.6873, 0.9319], ["O", "4e", 0.1351, 0.5401, 0.3275], ["O", "4e", 0.1853, 0.635, 0.5862], ["O", "4e", 0.2607, 0.6849, 0.8819], ["O", "4e", 0.2647, 0.196, 0.5801], ["O", "4e", 0.381, 0.0625, 0.209], ["O", "4e", 0.4059, 0.1115, 0.9363], ["O", "4e", 0.4896, 0.1729, 0.6203]], "relaxed_in": "r²SCAN", "starting_structure": "a calculated one from the Materials Project"}, "values": {"filled_shells": {"K 3p": {"electrons_per_atom": 6.0, "centre_eV": -10.36, "lower_mark_eV": -10.5, "upper_mark_eV": -10.3}, "Sb 5s": {"electrons_per_atom": 1.7, "centre_eV": -5.64, "lower_mark_eV": -10.8, "upper_mark_eV": -0.4}, "Sb 5p": {"electrons_per_atom": 1.4, "centre_eV": -4.22, "lower_mark_eV": -8.7, "upper_mark_eV": -0.5}, "S 3p": {"electrons_per_atom": 1.3, "centre_eV": -5.95, "lower_mark_eV": -8.2, "upper_mark_eV": -3.4}, "O 2p": {"electrons_per_atom": 4.9, "centre_eV": -2.81, "lower_mark_eV": -7.0, "upper_mark_eV": -0.3}}, "shares_within_0.3_eV_of_the_valence_band_top_percent": {"O 2p": 95, "Sb 5s": 2, "Sb 5p": 2, "the rest": 1}, "shares_within_0.3_eV_of_the_conduction_band_bottom_percent": {"Sb 5p": 72, "O 2p": 15, "S 3p": 1, "the rest": 11}, "shares_of_the_highest_filled_state_percent": {"O 2p": 97, "Sb 5s": 1, "Sb 5p": 1, "the rest": 1}, "shares_of_the_lowest_empty_state_percent": {"Sb 5p": 71, "O 2p": 15, "S 3p": 1, "the rest": 13}}, "ground_state": {"method": "r²SCAN", "program": "our DFT code", "energy_above_hull_meV_per_atom": 0, "magnetic_order": "none"}, "notes_on_the_results": {"notes": ["The highest energy at which K 3p holds most of the states is −10.24 eV, with no empty range between that and the next filled states."]}, "run_times": {"this_property": ["Our DFT code, r²SCAN single point with density of states (48 atoms, 36 k-points, 336-point k-mesh for the density of states): 4.9 min on 16 vCPUs (AMD EPYC)."]}}